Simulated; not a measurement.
{"property": "adsorption energy", "adsorbate": "C4F8", "adsorbate_name": "octafluorocyclobutane", "adsorbate_formula": "C4F8", "surface": "bare Cu(100)", "series": ["Adsorption of the fluorocarbons on bare Cu(100), changing the carbon frame"], "definition": "The energy of the slab with one adsorbate, less those of the relaxed clean slab and the free adsorbate, so that a negative one means binding. It has no zero-point, thermal or spin–orbit term.", "method": "Plane-wave PAW DFT, with a dipole correction and Gaussian smearing of 0.2 eV, extrapolated to none. r²SCAN+rVV10 relaxed the slabs at a cutoff of 570 eV with a shifted 2×2 mesh, and their energies are single points with a shifted 4×4 mesh. rev-vdW-DF2 and vdW-DF2 each relaxed the lowest structure and its references again, with no search of its own (so a looser form may be lower in it) and with the slab scaled to its own lattice, at 510 eV (570 for vdW-DF2). The free adsorbate is in a box, at Γ with 0.01 eV of smearing, relaxed from a conformer that the learned potential OrbMol chose. The DFT code's cutoffs are the middle of a smooth edge, and its single points have its search for lower electronic states. The slab's runs have no spin.", "slab": "The slab was cut from the bulk crystal, with 4 atomic layers. The lowest 2 are held at the bulk's places. Its cell has 64 Cu, and one adsorbate on one side, which is 0.99 per nm².", "search": "The learned potential PET-MAD with D3 and another learned potential proposed poses from 240 starts and 48 further moves. DFT took a few steps in 10 trials, and went on to relax 4. The search was for the whole molecule, and didn't look for its reactions, whose products may lie much lower. Starts were put in contact, so a barrier may lie between the gas and a structure here.", "known_errors": "Against 16 measured energies of NH₃ and small organic molecules on Cu, Ag, Au and Pt, r²SCAN+rVV10 failed our check. It missed them by 0.22 eV on average (31% of their mean), always binding too strongly, and changes between like cases by 0.22 eV (42%). The other methods' errors in the energies were 11% in rev-vdW-DF2, 34% in vdW-DF2 and 55% in RPBE (4 cases). None of those adsorbates had F. Against the RPA on its own structures, on Cu, Ru, Mo and TiN, r²SCAN+rVV10 bound molecules more strongly by 0.42 eV on average (44%, in 38 cases), and atoms and radicals by 0.45 eV (12%, in 17). rev-vdW-DF2 did so by 21% and 13%. In 70 random cases, two searches that were at least as thorough as this one differed by over 0.05 eV in five (by up to 1.2 eV, or about 50%), and in a sixth only one of them found a minimum with the molecule whole. So a lower structure is missed in a few per cent or more. In 25 cases, 1.3 to 2 times the area moved the energy by 0.02 eV on average (1%), and 0.19 at most. On ten metallic faces two more held layers moved CO's and O's energies by 0.06 eV on average (2%), and by 0.13 at most.", "adsorption_energy_eV": {"r²SCAN+rVV10": -0.4, "rev-vdW-DF2": -0.26, "vdW-DF2": -0.3}, "agreement": "The 3 functionals agree on the sign. They span 0.14 eV, or 35% of r²SCAN+rVV10's value.", "in_r²SCAN+rVV10": {"geometry": {"about": "A bond here is a distance within 0.4 Å of the sum of two covalent radii, or 0.3 Å with H.", "binding": "No atom of it is within bonding distance of the surface, and it has no ordinary hydrogen bond.", "pair_that_comes_nearest_to_a_bond_ang": {"adsorbate F to surface Cu": 2.99}, "height_of_its_lowest_F_over_the_outermost_Cu_ang": 2.98, "largest_move_in_the_slab_but_for_H_ang": {"Cu": 0.01}, "shortest_distance_to_its_periodic_images_ang": 7.4}, "parts_of_the_energy_eV": {"straining_the_slab": 0.0, "straining_the_adsorbate": 0.01, "joining_the_two_in_those_shapes": -0.41}, "rVV10's_term_within_the_whole_eV": -0.31, "bader_charges_e": {"net_on_the_adsorbate's_atoms": -0.09}, "dipole_of_the_free_adsorbate_debye": 0.0, "work_function_clean_and_covered_eV": [4.66, 4.44], "d_band_centre_of_the_clean_site_from_the_fermi_level_eV": {"Cu": -2.5}, "structure": {"about": "In Å, from the slab's nearest atom, with z along the outward normal.", "cell_ang": [[10.07, 0.0, 0.0], [0.0, 10.07, 0.0], [0.0, 0.0, 26.0]], "adsorbate": ["F -2.54 -2.56 3.00", "C -1.99 -2.02 4.09", "F -2.53 -2.56 5.19", "C -1.99 -0.45 4.09", "F -2.54 0.10 3.00", "F -2.52 0.09 5.19", "C -0.41 -0.45 4.09", "F 0.13 0.09 5.17", "F 0.13 0.09 2.99", "C -0.41 -2.02 4.09", "F 0.13 -2.57 3.00", "F 0.12 -2.56 5.19"], "nearest_atoms_of_the_slab": ["Cu 0.00 0.00 0.00", "Cu -2.52 -2.52 0.00", "Cu 0.00 -2.52 0.00", "Cu -2.52 0.00 0.00", "Cu 2.52 0.00 0.01", "Cu 2.52 -2.52 0.01", "Cu 0.00 2.52 0.01", "Cu -2.52 2.52 0.01", "Cu 0.00 -5.04 0.01", "Cu -2.52 -5.04 0.01", "Cu -5.04 -2.52 0.01"]}}, "as_the_other_functionals_relaxed_it": {"rev-vdW-DF2": {"lattice_longer_by_percent": 1.3, "distance_from_its_F_to_Cu_ang": 3.27}, "vdW-DF2": {"lattice_longer_by_percent": 5.4, "distance_from_its_F_to_Cu_ang": 3.22}}, "orbital_levels_from_the_vacuum_eV": {"about": "An empty level within 1.2 eV of the vacuum is left out.", "r²SCAN+rVV10": {"free_adsorbate": {"highest_filled": -8.22, "lowest_empty": -1.9}}}, "runs_below": "They are those on the slab with its adsorbate, and any that ran out of memory. The references' had like inputs, and are left out with their warnings. The first steps were stopped after six on purpose, which the DFT code can call a failure.", "run_times": ["relaxations with a learned potential, and not DFT (76 atoms): 26 s on one shared H100.", "search for poses with the learned potential PET-MAD-S 1.6.0 and D3 (76 atoms): 1,533 s on 16 vCPUs (AMD EPYC).", "r²SCAN+rVV10 first steps from several poses in the DFT code, 3 runs (76 atoms): 442 to 1,061 s each on 8 vCPUs (AMD EPYC, Intel Xeon).", "r²SCAN+rVV10 relaxation, 4 runs (76 atoms): 79 to 284 s each on 8 vCPUs (AMD EPYC, Intel Xeon).", "r²SCAN+rVV10 single point, 4 runs (76 atoms): 272 to 404 s each on 16 vCPUs (AMD EPYC, Intel Xeon).", "rev-vdW-DF2 relaxation (76 atoms): 295 s on 8 vCPUs (AMD EPYC).", "rev-vdW-DF2 single point (76 atoms): 92 s on 16 vCPUs (AMD EPYC).", "vdW-DF2 relaxation (76 atoms): 356 s on 8 vCPUs (AMD EPYC).", "vdW-DF2 single point (76 atoms): 119 s on 16 vCPUs (AMD EPYC)."]}